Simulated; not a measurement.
{"formula": "TaV2", "space_group": "Fd-3m", "property": "the elastic constants, and the bulk, shear and Young's moduli", "method": {"name": "small strains, starting from the crystal as relaxed in vdW-DF3-opt2", "program": "VASP 6.6.1", "run_in": "vdW-DF3-opt2", "as_run": ["VASP strained the relaxed crystal, in vdW-DF3-opt2."], "in_general": "The cell is strained slightly along each independent direction, its atoms are relaxed, and the elastic constants are read from the stresses, in the ground state's own method and magnetic order. The moduli are Hill's means for a dense polycrystal at 0 K. They say how a perfect crystal gives at first, and nothing of when it yields or breaks. Our DFT code, VASP or ABINIT gives the forces and stresses, and our own scripts fit the constants to them. Outside our DFT code they also relax the atoms, and they correct VASP's stress for its cutoff."}, "notes": ["VASP strained the relaxed crystal, in vdW-DF3-opt2."], "structure": {"origin_choice": 2, "cell": {"a": 7.078}, "sites": [["Ta", "8a", 0.125, 0.125, 0.125], ["V", "16d", 0.5, 0.5, 0.5]], "relaxed_in": "vdW-DF3-opt2", "starting_structure": "a measured one from the Crystallography Open Database"}, "values": {"bulk_modulus_in_GPa": 206, "shear_modulus_in_GPa": 35, "Young's_modulus_in_GPa": 99}, "notes_on_the_results": {"notes": ["Elastic constants in GPa (atoms relaxed under strains of about 2%): C₁₁ = 263, C₁₂ = 177, C₄₄ = 30.3.", "A polycrystal, by Hill's mean: bulk modulus 206 GPa, shear modulus 34.9 GPa, Young's modulus 99.2 GPa, Poisson's ratio 0.42."]}, "run_times": {"this_calculation": ["The learned potential PET-OMat, finite-difference Hessian to precondition DFT's relaxation, 2 runs (6 atoms): 7 s each on 4 vCPUs (Intel Xeon).", "VASP, vdW-DF3-opt2 relaxation in a fixed cell for the elastic constants, 2 runs (6 atoms, 14×14×14 k-mesh, 2 steps): 8.3 to 9.1 min each on 16 vCPUs (Intel Xeon).", "Together these used 4.7 vCPU-hours."]}}